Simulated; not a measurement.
{"formula": "Al2TiO5", "space_group": "Cmcm", "property": "point defect", "of": {"defect": "Nb on Ti's site"}, "method": {"name": "DD-RSH-CAM supercell at one k-point, with the atoms held where r²SCAN left them after a search in PBEsol, and corrected for its size", "program": "VASP 6.6.1, with our DFT code for the band gap and the permittivities, and pydefect 0.10.1 for the correction", "known_error": "Seventeen donors' levels were 0.19 eV from measured ones on average, but the six deeper than 0.1 eV were 0.4 off and the worst 1.7."}, "notes": ["Charges from +1 to −1 were calculated, in a supercell of 96 atoms whose images lie 10.0 Å apart. There, at one mean-value k-point, away from Γ, VASP relaxed eight defect structures with PBEsol, and then, with r²SCAN, the best at each charge that the defect held. A relaxation stops, often at its first step in the second functional, once it is predicted to gain under 4 meV more in the first or 8 meV in the second, and that gain is counted. One that runs out of steps may have up to 50 meV left. The size correction (after Kumagai and Oba) uses a static permittivity of 9 to 24 by axis.", "VASP then ran DD-RSH-CAM on three of the defect's structures and on the perfect cell, with the atoms held. Those are the states that were stable in r²SCAN or might become so, and the hybrid hasn't tested any other charge. The valence-band top is the perfect cell's highest level, moved by r²SCAN's step from its k-point to the true top, and the gap of 6.6 eV is DD-RSH-CAM's by our DFT code. DD-RSH-CAM's share of exact exchange falls from 100% at short range to 26% at long range, which is the inverse of the crystal's electronic permittivity, and is half way between at 0.3 Å. Where a band edge is made of d levels whose shell isn't full, DD-RSH-CAM's gap can be far too wide: by 1 to 3 eV in the monoxides from MnO to NiO (Liu et al., 2020, J. Phys.: Condens. Matter 32, 015502). In our tests it is 0.7 eV too wide in TiO₂, whose shell is empty, and in LiCoO₂, whose cobalt has no moment, it is 6.5 eV where HSE06 gives 4.2.", "Where Nb has a partly filled d or f shell, its levels are less sure, since its structures and spins are r²SCAN's, and a hybrid too can misplace such a shell.", "Only the nearest neighbours are listed, so longer bonds may be left out.", "The remaining notes are on the crystal's structure and ground state.", "In a wide-gap oxide of Ti, V, Nb, Ta, Mo or W, the gap in r²SCAN is typically 0 to 15% below the measured edge of absorption, by our tests."], "values": {"host_band_gap_eV": 6.6, "stable_charges": [1, 0], "further_charges_may_be_stable": true, "transition_levels": [{"charges": "+1/0", "above_valence_band_eV": 4.69, "below_conduction_band_eV": 1.9}]}, "structure": {"cell": {"a": 3.592, "b": 9.347, "c": 9.671}, "sites": [["Al", "8f", 0, 0.1405, 0.0557], ["Ti", "4c", 0, 0.8159, 0.25], ["O", "4c", 0, 0.2359, 0.25], ["O", "8f", 0, 0.0445, 0.617], ["O", "8f", 0, 0.3125, 0.5665]], "relaxed_in": "r²SCAN", "starting_structure": "a calculated one from the Materials Project"}, "ground_state": {"method": "r²SCAN", "program": "our DFT code", "energy_above_hull_meV_per_atom": 23, "magnetic_order": "none"}, "notes_on_the_results": {"notes": ["As the Fermi level rises through the gap, the defect's charge goes from +1 to 0. (+1/0) lies 4.69 eV above the valence-band top and 1.90 eV below the conduction-band bottom. No negative state was found to be stable in the gap (but no starting structure put a second electron into the first one's distortion).", "Counting from the valence-band top, the study from r²SCAN's energies, in HSE06's gap of 4.8 eV, has (+1/0) at 3.65 eV. That puts (+1/0) 1.10 eV below HSE06's conduction-band bottom. That study's energy at a charge of 0 isn't plain r²SCAN's, whose self-interaction tends to spread a carrier. The trapped electron's energy is taken from its orbital, as calculated in the same structure without that carrier. Not all of that study's levels are settled.", "At a charge of +1, it has 6 O at 1.89 to 2.14 Å, where Ti had 6 O at 1.83 to 2.14 Å. At a charge of 0, with one unpaired electron and 90% of the atoms' spin on one Nb, it has 6 O at 1.95 to 2.16 Å, where Ti had 6 O at 1.83 to 2.14 Å.", "With self-interaction taken out, the study in r²SCAN traps an electron 1.10 eV from the conduction-band bottom, at a charge of 0. Methods can differ by half an eV or more on such a carrier, even on one structure."]}, "run_times": {"this_property": ["Our DFT code, r²SCAN DFPT permittivity and Born charges with their ground state (16 atoms, 80 k-points, further k-points of its own for the field's response): 14 s on 4 vCPUs (Intel Xeon 6975P-C).", "Our DFT code, RPA@r²SCAN dielectric matrix at one q-point with its ground state (16 atoms, 5 k-points, 677 empty bands, 150 eV screening cutoff): 10 s on 16 vCPUs (AMD EPYC).", "Our DFT code, DD-RSH-CAM single point (16 atoms, 48 k-points): 25 s on 16 vCPUs (AMD EPYC).", "Our DFT code, DD-RSH-CAM's screened stand-in single point with band energies (16 atoms, 48 k-points, bands at 3 k-points): 38 s on 16 vCPUs (AMD EPYC).", "Our DFT code, r²SCAN single point (16 atoms, 80 k-points): 15 s on 4 vCPUs (Intel Xeon Platinum 8259CL).", "Our DFT code, HSE06 single point with band energies (16 atoms, 48 k-points, bands at 3 k-points): 32 s on 16 vCPUs (AMD EPYC).", "Our DFT code, r²SCAN single point with band energies (16 atoms, 108 k-points, bands at 4 k-points): 4 s on 4 vCPUs (AMD EPYC).", "Our DFT code, r²SCAN DFPT Γ-point phonons, permittivity and Born charges with their ground state (16 atoms, 80 k-points, further k-points of its own for the field's response): 14 s on 16 vCPUs (AMD EPYC).", "pydefect, finite-size charge corrections, 16 runs: 2 to 5 s each on 4 vCPUs, summing to 44 s.", "Its runs, timed or not, include those on the perfect crystal, and the semilocal search for the defect's structures."]}}